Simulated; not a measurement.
{"formula": "Ca2FeNi3As4", "space_group": "P-4m2", "property": "magnetic moments under pressure", "method": {"name": "r²SCAN, from cells of slightly less and more volume with the shape and atoms relaxed, at 0 K", "program": "dft", "known_error": "In our tests of r²SCAN on three strongly magnetic metals, the net moment's fall with pressure was within 12% of the measured one in two of them, but three times too small in YFe₂, and in 29 crystals whose d ln m/d ln V was 1 or more, another meta-GGA found no magnetic order in half, and typically differed by a factor of two in the rest."}, "notes": ["The remaining notes are on the crystal's structure and ground state.", "r²SCAN puts the magnetic metals Cr, Fe and Co too low in energy beside many of their compounds, so one that has been made can seem unstable, most of all where that element is among its competing phases.", "r²SCAN can give a metal moments that are too large, or that the real one lacks, and can choose the wrong order."], "values": {"log_moment_slope_with_log_volume": 0.71, "hydrostatic_bulk_modulus_GPa": 102}, "structure": {"cell": {"a": 4.113, "c": 9.74}, "sites": [["Ca", "2g", 0, 0.5, 0.2554], ["Fe", "1a", 0, 0, 0], ["Ni", "1b", 0.5, 0.5, 0], ["Ni", "2g", 0, 0.5, 0.6199], ["As", "1c", 0.5, 0.5, 0.5], ["As", "1d", 0, 0, 0.5], ["As", "2g", 0, 0.5, 0.8643]], "relaxed_in": "r²SCAN", "starting_structure": "a calculated one from the Alexandria database"}, "ground_state": {"method": "r²SCAN", "program": "dft", "energy_above_hull_meV_per_atom": 11, "magnetic_order": "antiferromagnetic"}, "notes_on_the_results": {"notes": ["With 2% less and more volume (steps of 0.02 in ln V), and the shape and atoms relaxed, in the same magnetic order, the pressure changes by +2.13 and −1.94 GPa, which is a bulk modulus of 102 GPa. Each 1% of volume changes a by 0.36% and c by 0.27%.", "The integral of the spin density's size, which is 0.35 μB per atom, changes by −1.48% when squeezed and by +1.37% when stretched, so d ln m/d ln V is 0.71."]}, "run_times": {"this_property": ["r²SCAN relaxation in a fixed cell, 5 runs (20 atoms, 288 k-points, spin-polarised): from 31 s (1 step) to 2.1 min (3 steps) on 16 vCPUs, summing to 5.4 min."]}}